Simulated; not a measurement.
{"formula": "C6H11NO3", "space_group": "P2_1", "property": "orbital make-up of the electronic states", "method": {"name": "r²SCAN+rVV10, with Löwdin's projections of the states", "program": "our DFT code", "known_error": "In our tests on 61 crystals, our DFT code and VASP agreed within 0.05 eV on a centre and 1 point on a share nine times in ten, but another choice of orbitals often changes a share by 10 to 60% of itself, and typically moves a centre by 0.1 eV, or by 0.3 for an early metal's d and 0.7 for a metal's p."}, "notes": ["Our DFT code projects the states on free atoms' orbitals, made orthogonal by Löwdin's method, and our own script averages over energy, so counts and shares are approximate.", "A shell's centre is the mean energy of the middle 80% of its filled states, over all its element's atoms, and its marks are the means around their 10% and 90% points. Its count includes its share of the bonds, so a formally empty shell has one too.", "Energies are from the valence-band top, and states are counted down to −12 eV. A shell may have gaps between its marks, so its centre is a mean and needn't be a level. Weight in a distant band can pull a mark far out, and the centre too.", "The shares of the highest filled and the lowest empty state are means over any states that are degenerate with them. Those within 0.3 eV can differ, since a flatter band nearby can outweigh that state.", "The rest of the states lies in shells that aren't named, such as most elements' outer s, or in no orbital, as between the atoms.", "The remaining notes are on the crystal's structure and ground state.", "In a crystal of molecules, the gap in r²SCAN+rVV10 was typically 35 to 45% narrower than by G₀W₀ in our tests."], "caution": "Some of these results are doubtful; see the notes after them.", "values": {"filled_shells": {"C 2p": {"electrons_per_atom": 2.7, "centre_eV": -4.88, "lower_mark_eV": -8.6, "upper_mark_eV": -2.3}, "H 1s": {"electrons_per_atom": 0.7, "centre_eV": -5.29, "lower_mark_eV": -10.2, "upper_mark_eV": -2.5}, "O 2p": {"electrons_per_atom": 4.8, "centre_eV": -2.49, "lower_mark_eV": -6.8, "upper_mark_eV": -0.1}, "N 2p": {"electrons_per_atom": 3.2, "centre_eV": -6.4, "lower_mark_eV": -10.3, "upper_mark_eV": -2.8}}, "shares_within_0.3_eV_of_the_valence_band_top_percent": {"O 2p": 81, "C 2p": 11, "H 1s": 3, "N 2p": 2, "the rest": 3}, "shares_within_0.3_eV_of_the_conduction_band_bottom_percent": {"C 2p": 51, "O 2p": 30, "H 1s": 7, "N 2p": 2, "the rest": 10}, "shares_of_the_highest_filled_state_percent": {"O 2p": 74, "C 2p": 15, "H 1s": 4, "N 2p": 3, "the rest": 4}, "shares_of_the_lowest_empty_state_percent": {"C 2p": 50, "O 2p": 29, "H 1s": 5, "N 2p": 3, "the rest": 12}}, "structure": {"cell": {"a": 6.528, "b": 5.703, "c": 8.787, "beta": 100.2}, "sites": [["C", "2a", 0.0588, 0, 0.3383], ["C", "2a", 0.0632, 0.8279, 0.8565], ["C", "2a", 0.1234, 0.6209, 0.7641], ["C", "2a", 0.2738, 0.9463, 0.9138], ["C", "2a", 0.3878, 0.5712, 0.5937], ["C", "2a", 0.4005, 0.8982, 0.7859], ["H", "2a", -0.0107, 0.7746, 0.953], ["H", "2a", 0.0403, 0.447, 0.2191], ["H", "2a", 0.1829, 0.8472, 0.5883], ["H", "2a", 0.2152, 0.4938, 0.8409], ["H", "2a", 0.2571, 0.1352, 0.9296], ["H", "2a", 0.2771, 0.4674, 0.514], ["H", "2a", 0.2854, 0.8464, 0.1277], ["H", "2a", 0.4336, 0.054, 0.723], ["H", "2a", 0.4873, 0.6708, 0.5303], ["H", "2a", 0.4836, 0.4616, 0.6793], ["H", "2a", 0.455, 0.3089, 0.1658], ["O", "2a", 0.1027, 0.0679, 0.4765], ["O", "2a", 0.1515, 0.8461, 0.2748], ["O", "2a", 0.3792, 0.841, 0.0514], ["N", "2a", 0.2689, 0.7363, 0.6738]], "relaxed_in": "r²SCAN+rVV10", "starting_structure": "a measured one from the Crystallography Open Database"}, "ground_state": {"method": "r²SCAN+rVV10", "program": "our DFT code", "energy_above_hull_meV_per_atom": 147, "magnetic_order": "none"}, "notes_on_the_results": {"notes": ["What a shell has below the lowest energy that is counted, as in the 2s bands of N, O and F, is left out, so its count can be short. That limit may run through a band here, so the marks and centres of H 1s and N 2p may depend on it.", "The remaining notes are on the crystal's structure and ground state.", "Learned potentials relaxed some other structures of this formula and put them higher, and DFT didn't calculate them, so one may still be lower."]}, "run_times": {"this_property": ["Our DFT code, r²SCAN+rVV10 single point with density of states (42 atoms, 60 k-points, 630-point k-mesh for the density of states): 88 s on 16 vCPUs (AMD EPYC)."]}}